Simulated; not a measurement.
{"material": "amorphous Hf₇₅Al₂₅ oxide", "nominal_atomic_percent": {"Al": 8.7, "Hf": 26.09, "O": 65.22}, "how_its_cells_were_made": "The learned potential PET-MAD-S 1.6 cooled 6 melts of about 100 atoms (starting temperature 4100 to 4500 K) at 90 to 99 K/ps, with its pressure corrected to DFT's, to 45% of their starting temperature, and then to 300 K in a few ps. VASP, in r²SCAN+rVV10 without spin, then relaxed each glass's atoms and volume at 0 K. Springs kept the hot anions from pairing. So fast a quench leaves more disorder than a real glass has, and the composition may really crystallise or unmix.", "cell": "Number 3 of 6. One cell's values scatter about the glass's.", "atoms_in_the_cell": {"Al": 8, "Hf": 26, "O": 64}, "structure": {"method": "A learned potential's quench, last relaxed in r²SCAN+rVV10 by our DFT code.", "cubic_cell_side_angstrom": 10.716, "positions_angstrom": {"Al": [[6.51, 6.41, 10.65], [3.67, 2.02, 2.84], [2.33, 5.85, 6.57], [5.12, 10.45, 9.9], [1.29, 8.28, 4.6], [3.96, 5.41, 0.14], [4.19, 1.61, 7.73], [1.63, 0.17, 6.39]], "Hf": [[5.75, 4.09, 2.62], [8.2, 9.56, 10.04], [1.09, 9.17, 9.34], [0.08, 1.13, 2.57], [2.83, 5.85, 3.44], [7.24, 1.59, 1.3], [4.32, 7.74, 8.11], [1.12, 3.27, 4.63], [1.14, 4.62, 0.96], [7.0, 6.49, 4.47], [9.0, 4.35, 2.9], [9.48, 8.11, 6.94], [4.9, 4.61, 5.89], [2.75, 9.85, 1.35], [9.68, 2.58, 10.34], [9.86, 6.0, 9.42], [6.3, 1.74, 5.51], [8.69, 4.37, 6.46], [4.18, 10.07, 4.93], [0.89, 3.48, 7.88], [6.67, 9.58, 6.93], [8.38, 9.54, 4.11], [0.08, 8.14, 1.62], [5.98, 9.2, 1.88], [2.42, 1.94, 10.21], [9.58, 1.07, 7.31]], "O": [[2.09, 10.67, 10.18], [7.32, 10.51, 2.52], [4.1, 9.45, 2.99], [4.95, 8.62, 6.26], [8.66, 10.21, 6.39], [0.95, 2.53, 0.92], [6.95, 8.07, 0.48], [8.02, 5.92, 9.97], [7.7, 2.71, 10.5], [3.16, 1.12, 1.39], [4.85, 6.57, 9.74], [4.34, 1.2, 9.46], [3.69, 3.84, 2.94], [4.02, 6.0, 7.11], [0.88, 10.05, 2.16], [0.2, 4.28, 9.73], [1.91, 1.77, 3.58], [0.75, 1.74, 6.27], [0.42, 10.19, 7.51], [9.44, 3.12, 8.07], [7.77, 8.01, 5.68], [6.71, 5.38, 6.28], [5.01, 2.87, 6.78], [10.0, 9.17, 10.71], [6.44, 10.42, 5.0], [2.09, 9.79, 5.03], [9.34, 1.18, 1.14], [5.38, 2.23, 1.9], [0.06, 6.39, 0.57], [2.72, 4.47, 5.42], [8.83, 0.5, 9.05], [1.11, 4.78, 3.1], [6.64, 10.7, 0.07], [2.56, 8.37, 8.24], [6.55, 8.14, 3.42], [5.93, 0.7, 7.27], [1.38, 5.44, 7.9], [6.01, 3.51, 4.56], [10.16, 2.85, 3.66], [1.56, 7.61, 2.99], [2.89, 5.98, 1.43], [9.24, 8.26, 2.82], [7.98, 8.65, 8.33], [1.8, 8.35, 0.32], [9.17, 6.06, 7.44], [7.63, 2.99, 2.71], [10.55, 7.73, 8.64], [7.31, 5.53, 2.71], [5.54, 9.26, 8.69], [4.48, 9.38, 0.42], [5.56, 5.17, 0.86], [9.71, 0.22, 3.92], [2.72, 2.65, 8.19], [9.76, 4.12, 1.13], [8.8, 5.36, 4.7], [3.34, 0.41, 6.71], [0.53, 1.8, 9.16], [10.43, 8.32, 5.27], [10.71, 4.15, 6.08], [8.15, 2.29, 6.07], [2.87, 4.05, 10.56], [2.26, 6.96, 5.24], [4.93, 5.85, 4.11], [4.5, 1.24, 4.29]]}}, "density": {"method": "The volume that VASP's r²SCAN+rVV10 gave after the learned potential's quench.", "known_error": "It was 4% from the measured density (root mean square) in 45 oxide glasses and dense films.", "g_per_cm3": 7.93}, "thermal_conductivity": {"method": "Calculated by the harmonic theory of Allen and Feldman, in r²SCAN+rVV10 without spin, by our plane-wave PAW DFT code. That relaxed the cell's atoms again at its volume, to 0.003 eV/Å, and found its force constants by perturbation theory, at 500 eV and Γ. They were interpolated to 4×4×4 wavevectors, with the long-ranged forces of the Born charges. A mode's diffusivity sums its couplings to the others by the heat flux, and we gave that sum's delta function a Gaussian's standard deviation of 1.2 meV, which is four spacings of the lower half of the modes. The modes have Bose–Einstein statistics, and the structure is frozen at every temperature. Anharmonicity, the long free paths of sound waves, any electrons' heat and a film's interfaces are left out.", "known_error": "It usually reads low, and it failed its check on films. For about 55 bulk oxide glasses at room temperature, it gave a median 0.8 of the measured value, and 0.65 to 1.1 for eight in ten. About a quarter of those were measured as diffusivities, which we multiplied by our own heat capacities. For 19 oxide and nitride films the median was 0.8 too, but that range was 0.5 to 1.6, and it predicted the changes between one laboratory's films no better than assuming none. In–Zn and In–Ga–Zn oxides read 0.45 to 0.75, and no oxide of Hf or Zr could be checked. Other temperatures are nearly unchecked, and the cold values can be much lower still, as Si₃N₄'s was at 100 K.", "at_300_k_w_per_m_k": 0.787, "along_x_y_and_z_at_300_k_w_per_m_k": [0.822, 0.746, 0.793], "by_temperature_w_per_m_k": {"100 K": 0.367, "150 K": 0.517, "200 K": 0.635, "250 K": 0.723, "300 K": 0.787, "400 K": 0.869, "500 K": 0.916, "600 K": 0.944}}, "dielectric_response": {"method": "Perturbation theory in r²SCAN+rVV10 by our DFT code, on a shifted 2×2×2 mesh, with the ions' part from the harmonic modes at Γ. One soft mode can dominate that part in a cell.", "known_error": "These weren't themselves checked against measurements. In 356 oxide cells both constants were a median 2% above those of a method in VASP, whose static constant erred by about 25% against measured oxides. That one was 1.6 to 1.8 times too high for five of nine films with much La or Zr, and only 0.4 to 0.6 of the four highest measured constants, those of Nb₂O₅, SrTa₂O₆, LaLuO₃ and a bismuth borate.", "electronic_dielectric_constant": 3.89, "static_dielectric_constant": 15.2, "mean_born_charges_e": {"Al": 2.98, "Hf": 4.82, "O": -2.33}}, "run_times": ["r²SCAN+rVV10 relaxation, perturbation theory with a field and Allen–Feldman sums in our DFT code (98 atoms): 773 s on 16 vCPUs (AMD EPYC)."]}